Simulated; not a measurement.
{"formula": "Sn3N4", "space_group": "Fd-3m", "property": "Seebeck coefficient against doping and temperature", "of": {"carriers": "holes"}, "method": {"name": "Boltzmann equation at a constant relaxation time, on HSE06's bands with spin–orbit coupling, as our own script fitted them to its levels and r²SCAN's", "program": "The DFT code and BoltzTraP2 26.3.1", "known_error": "In our tests on 16 doped crystals with gaps under 1 eV in r²SCAN, it missed 66 measured coefficients by 20 μV/K in the median, and nine in ten by under 70."}, "notes": ["BoltzTraP2 interpolated the bands from 211 k-points that symmetry leaves distinct, and misses further points near the edges by about 2 meV.", "Each mass is that of one parabolic band with as many holes and the same conductivity or Seebeck coefficient.", "While one sign of carrier conducts, the coefficient depends on how the relaxation time changes with energy, and not on its length. The second set of values has scattering in proportion to the density of states, which in doped crystals missed measurements by more, nearly always falling short, and sometimes had the wrong sign.", "Doping only moves the Fermi level in the static crystal's bands, which is crude at 10²¹ per cm³. Phonon drag and polarons are left out, and whether the crystal can be so doped or so heated isn't calculated."], "caution": "Some of these results are doubtful; see the notes after them.", "values": {"net_doping_per_cm3": [1e+18, 1e+19, 1e+20, 1e+21], "seebeck_coefficient_microvolt_per_K": {"300 K": [828, 630, 432, 235], "600 K": [874, 676, 478, 278], "900 K": [894, 697, 498, 299]}, "seebeck_coefficient_with_scattering_by_density_of_states_microvolt_per_K": {"300 K": [819, 621, 425, 242], "600 K": [910, 711, 513, 316], "900 K": [586, 730, 535, 336]}, "conductivity_over_relaxation_time_1e18_per_ohm_m_s": {"300 K": [0.013, 0.13, 1.3, 13], "600 K": [0.011, 0.11, 1.1, 11], "900 K": [0.01, 0.1, 1.0, 10]}, "fermi_level_below_the_valence_band_top_eV": {"300 K": [-0.19, -0.13, -0.07, -0.01], "600 K": [-0.43, -0.31, -0.19, -0.07], "900 K": [-0.67, -0.5, -0.32, -0.13]}, "conductivity_mass_in_electron_masses": {"300 K": [2.1, 2.1, 2.2, 2.2], "600 K": [2.5, 2.5, 2.5, 2.6], "900 K": [2.7, 2.7, 2.7, 2.7]}, "seebeck_mass_in_electron_masses": {"300 K": [13, 13, 13, 13], "600 K": [9.6, 9.6, 9.5, 9.2], "900 K": [7.5, 7.5, 7.5, 7.2]}, "highest_power_factor_over_relaxation_time_1e10_W_per_m_K2_s": {"300 K": 70, "600 K": 85, "900 K": 92}, "doping_at_that_power_factor_per_cm3": {"300 K": 1e+21, "600 K": 1e+21, "900 K": 1e+21}, "seebeck_coefficient_at_that_power_factor_microvolt_per_K": {"300 K": 235, "600 K": 278, "900 K": 299}, "gap_of_these_bands_eV": 1.64}, "structure": {"origin_choice": 2, "cell": {"a": 9.037}, "sites": [["Sn", "8a", 0.125, 0.125, 0.125], ["Sn", "16d", 0.5, 0.5, 0.5], ["N", "32e", 0.259, 0.259, 0.259]], "relaxed_in": "r²SCAN", "starting_structure": "a calculated one from the Materials Project"}, "ground_state": {"method": "r²SCAN", "program": "dft", "energy_above_hull_meV_per_atom": 89, "magnetic_order": "none"}, "notes_on_the_results": {"notes": ["The bands are r²SCAN's, corrected by a fit to HSE06's own levels at 34 k-points. Near the edges the fit misses a point that is left out of it by about 2 meV, on average.", "The bands have a gap of 1.64 eV, against a gap of 0.92 eV in r²SCAN with spin–orbit coupling.", "Within 0.3 eV of their top, the valence bands have maxima at a point near k = (0.6, 0.6, 0.02) (12 valleys), at Γ (one valley, shared by 3 bands, 0.01 eV lower), at L (4 valleys, 0.03 eV lower) and at Γ (one valley, shared by 2 bands, 0.12 eV lower). Here k is in the reciprocal axes of the conventional cell. Valleys with a barrier of under 15 meV between them count as one.", "At 900 K and light doping, the undoped crystal's own electrons and holes shrink the second set's values, which then hang on the gap.", "The highest power factor is sought among the dopings of 10¹⁷ to 10²¹ per cm³ that give the coefficient the carriers' own sign, and leave the Fermi level within 0.5 eV of the gap. At 300, 600 and 900 K it is still rising at one of those limits.", "The remaining notes are on the crystal's structure and ground state.", "At its size, the gap in r²SCAN is typically 20 to 40% too narrow, by our tests, and can be under half the real one."]}, "run_times": {"this_property": ["r²SCAN+SOC single point with band energies, 6 runs (14 atoms, 5×5×5 k-mesh): from 7 s (bands at 7 k-points) to 25 s (bands at 98 k-points) on 16 vCPUs, summing to 95 s.", "Gaussian-process model of a hybrid's correction to the bands, 3 runs: 1 to 2 s each on 4 vCPUs (Intel Xeon), summing to 5 s.", "HSE06+SOC single point with band energies, 2 runs (14 atoms, 3×3×3 k-mesh, light settings): 75 s (bands at 12 k-points) and 96 s (bands at 18 k-points) on 16 vCPUs (AMD EPYC).", "BoltzTraP2, band interpolation and Boltzmann transport (14 atoms, 12 bands, 211 irreducible k-points): 8 s on 4 vCPUs (Intel Xeon).", "BoltzTraP2, band interpolation and search for valleys (14 atoms, 12 bands, 211 irreducible k-points): 9 s on 4 vCPUs (Intel Xeon).", "Together these used 72 vCPU-minutes."]}}